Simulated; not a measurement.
{"subject": "Segregation of N as an interstitial to the coincidence interface of Al3Sc(111) with Ti(0001)", "series": ["Guests as interstitials at the coincidence interface of Al3Sc(111) with Ti(0001), in which the guest changes", "N as an interstitial at the interfaces of Al3Sc (L12), in which the other material or the faces that meet changes"], "method": "Plane-wave PAW r²SCAN, at a cutoff of 510 eV, with no spin–orbit coupling, zero-point energy or entropy. The periodic cell has 120 sites and one guest for every 0.87 nm² of the interface, 10.0 Å from its images. Its size is fixed, and its second interface, whose atoms are held, is 14.2 Å away across the Al3Sc. The learned potential PET-MAD proposed forms at the interface from 57 starts. r²SCAN relaxed 6 of those forms, mostly the likeliest to be lowest. The perfect crystal, in a cell of 108 sites, was searched likewise. Throughout, the perfect crystal included, the guest is an added atom. It may prefer another sort of site, which isn't compared here. A guest beside a vacancy wasn't tried, and a large one may lie lower there. Nor was it tried on the sites of the Ti or inside that, where it may lie lower. Relaxations ran to 0.015 eV/Å, looser than the program's default, on 4 k-points with a Gaussian smearing of 0.25 eV. Each energy is a single point on 27 k-points, at a smearing of 0.15 eV, with a search for lower electronic states, extrapolated to no smearing. In those the program solves a few k-points and interpolates to the rest, which isn't its default, and the search's trials take a coarser mesh. The other cells' meshes are about as dense. The other methods are such single points on r²SCAN's lowest structures, scaled to their own volume of Al3Sc: PBEsol (480 eV, lengths × 0.9961) and RPBE (480 eV, lengths × 1.0128). Neighbours are an element's atoms up to 1.25 times as far as its nearest. A Bader charge is left out where the program warned that the basins are ill-defined. A segregation energy is a form's energy less that of the guest's lowest form in the perfect crystal, so a negative one means that the interface binds it. Whether the guest would dissolve or precipitate isn't tested.", "known_errors": "In our tests on 6 cases at interfaces, twice the area moved the lowest segregation energy by 0.04 eV on average (8% of the mean size, and at most 0.11 eV), and the change in the work of separation by 0.07 eV on average (8% of the mean size, and at most 0.18 eV). Harder searches on other potentials found a form over 0.05 eV lower, in the bulk or at the interface, in none of 20 random cases, and on the faces in 4 of 20. None of those tests had a compound wire or SiO2. An added guest in a conducting compound has many forms. ", "lab_check": "Too few measurements could be compared to pass or fail our segregation energies at interfaces. Against the only one, a loosely measured enthalpy at Al's interface with Al₂O₃, r²SCAN bound the guest too weakly, by 57% of the measured size.", "clean_interface": {"method": "r²SCAN", "surface_cells_of_wire_and_partner": [1, 4], "angle_between_their_shortest_lattice_vectors_deg": 0.0, "wire_strain_percent": 0, "partner_principal_strains_percent": [-1.6, -1.6], "wire_thickness_A": 14.2, "partner_thickness_A": 9.5, "wire_atoms_in_a_full_layer": 12, "wire_atoms_added_at_the_interface": 0, "wires_outer_layers": [{"atoms": 12, "spacing_from_the_partners_first_layer_A": 2.37}], "pairs_across_the_interface": {"Al-Ti": {"shortest_A": 2.79, "within_3.37_A": {"pairs_per_nm2": 31.1, "mean_A": 2.86}}, "Sc-Ti": {"shortest_A": 3.02, "within_3.96_A": {"pairs_per_nm2": 10.4, "mean_A": 3.02}}}, "work_of_separation_J_m2": 3.39, "work_of_parting_one_layer_within_the_wire_J_m2": 2.6, "found_by": "learned potentials' searches over translations and the number of the wire's formula units, with the lowest forms relaxed in r²SCAN. The orientation and termination were chosen, and the interface was kept sharp."}, "in_the_perfect_crystal": [{"form": "interstitial", "r²SCAN": {"nearest_site_of_the_clean_cell_A": 2.04, "guest_to_neighbours_A": {"Al": [2.02, 2.02, 2.02, 2.02], "Sc": [2.16, 2.16]}, "guest_Voronoi_volume_A3": 8.8, "largest_move_of_the_host_A": 0.12, "guest_Bader_charge_e": -2.69}}, {"form": "interstitial", "r²SCAN": {"nearest_site_of_the_clean_cell_A": 1.68, "guest_to_neighbours_A": {"Al": [1.83, 1.83, 1.84], "Sc": [2.06]}, "guest_Voronoi_volume_A3": 10.4, "largest_move_of_the_host_A": 0.15, "guest_Bader_charge_e": -2.44, "above_the_lowest_eV": 0.7}}], "at_the_interface": [{"form": "interstitial, on the plane", "such_places_per_nm2": 10.37, "r²SCAN": {"nearest_site_of_the_clean_cell_A": 1.96, "guest_to_neighbours_A": {"Al": [1.99, 1.99], "Ti": [2.07, 2.09, 2.1], "Sc": [2.15]}, "guest_Voronoi_volume_A3": 8.8, "largest_move_of_the_host_A": 0.11, "segregation_energy_eV": -1.7}}, {"form": "interstitial, 0.5 Å from the plane, towards the Ti", "such_places_per_nm2": 3.46, "r²SCAN": {"nearest_site_of_the_clean_cell_A": 1.78, "guest_to_neighbours_A": {"Ti": [1.87, 1.87, 1.87], "Sc": [1.95]}, "guest_Voronoi_volume_A3": 10.7, "largest_move_of_the_host_A": 0.17, "segregation_energy_eV": -1.11}}, {"form": "interstitial, on the plane", "such_places_per_nm2": 3.46, "r²SCAN": {"nearest_site_of_the_clean_cell_A": 1.94, "guest_to_neighbours_A": {"Al": [1.97, 1.97, 1.97], "Ti": [2.1, 2.1, 2.1]}, "guest_Voronoi_volume_A3": 8.4, "largest_move_of_the_host_A": 0.08, "segregation_energy_eV": -0.7}}, {"form": "interstitial, 1.3 Å from the plane", "such_places_per_nm2": 3.46, "r²SCAN": {"nearest_site_of_the_clean_cell_A": 1.72, "guest_to_neighbours_A": {"Al": [1.91, 1.91, 1.91], "Ti": [2.03], "Sc": [2.15]}, "guest_Voronoi_volume_A3": 9.9, "largest_move_of_the_host_A": 0.31, "segregation_energy_eV": -0.54}}, {"form": "interstitial, 2.5 Å from the plane", "such_places_per_nm2": 10.37, "r²SCAN": {"nearest_site_of_the_clean_cell_A": 1.96, "guest_to_neighbours_A": {"Al": [1.97, 1.97, 2.11, 2.11], "Sc": [2.12, 2.12]}, "guest_Voronoi_volume_A3": 8.8, "largest_move_of_the_host_A": 0.1, "segregation_energy_eV": -0.24}}], "lowest_form": {"segregation_energy_eV": {"r²SCAN": -1.7, "PBEsol": -1.66, "RPBE": -1.51}, "agreement": "The methods agree on the sign. In r²SCAN, PBEsol and RPBE the interface binds the guest. They span 0.19 eV, or 11% of the largest."}, "cohesion": {"method": "The cell is parted between its two materials by 13 Å of vacuum, with a dipole correction, and relaxed. The change in the work of separation is the guest's energy on the faces less that in its lowest form at the interface (Rice and Wang's measure), so a positive one strengthens it and a negative one embrittles it. This is ideal brittle parting, with no plasticity, and it matters only as far as the guest gathers there. r²SCAN relaxed 7 of the potential's forms on the faces. The two materials stay joined at the cell's second interface.", "lab_check": "This sort missed its lab check, of the sign of a guest's effect on adhesion. With the guest in the lowest form that counted on either face, r²SCAN (in some cases r²SCAN+rVV10) had the right sign in 12 of 13 cases where it lowers a measured adhesion, and in 6 of 11 where it raises one (3 of 11 before we found values on oxides' faces unsound, and stopped counting them). With the guest kept on the wire's face those were 9 of 13 and 9 of 11. Most of the measurements are loose, and a bare face can be far more reactive than a real one.", "doubts": ["Some of these results are doubtful; see the notes after them."], "with_the_guest_on_the_face_of_the_wire": {"form": "added, 0.8 Å beyond the outermost plane of the face of Al3Sc", "r²SCAN": {"guest_to_neighbours_A": {"Al": [1.82, 1.82], "Sc": [1.96]}, "largest_move_of_the_host_A": 0.24, "guest_Bader_charge_e": -2.2, "change_in_work_function_eV": 0.1, "segregation_energy_eV": -0.69}, "change_in_work_of_separation_eV_per_guest": {"r²SCAN": 1.01, "PBEsol": 1.19, "RPBE": 0.8}, "at_this_coverage": {"r²SCAN": {"J_m2": 0.19, "percent_of_the_clean_work": 5.5}}, "agreement": "The methods agree on the sign. In r²SCAN, PBEsol and RPBE it raises the work of this parting, which may not be the easiest. They span 0.39 eV, or 33% of the largest."}, "with_the_guest_on_the_face_of_the_other_material": {"form": "added, 1.1 Å beyond the outermost plane of the face of Ti", "r²SCAN": {"guest_to_neighbours_A": {"Ti": [1.89, 1.89, 1.9]}, "largest_move_of_the_host_A": 0.19, "change_in_work_function_eV": 0.17, "segregation_energy_eV": -2.32}, "change_in_work_of_separation_eV_per_guest": {"r²SCAN": -0.61, "PBEsol": -0.69, "RPBE": -0.94}, "at_this_coverage": {"r²SCAN": {"J_m2": -0.11, "percent_of_the_clean_work": -3.3}}, "agreement": "The methods agree on the sign. In r²SCAN, PBEsol and RPBE it lowers the work of this parting, which may not be the easiest. They span 0.33 eV, or 35% of the largest."}, "notes_on_the_results": {"doubts": ["A form on the faces that relaxed about 0.8 eV lower isn't counted, since in it the guest has sunk into the other material, or displaced one of its atoms.", "In r²SCAN, PBEsol and RPBE, on the faces, the cell without the guest is magnetic, and the guest can change its moments.", "The clean Al3Sc parts more easily within itself, so this isn't where the joint would break, and its own atoms may also gain by staying on the other face."]}}, "structure": {"about": "The lowest form at the interface, relaxed in r²SCAN, in Å, from the guest outwards. The interface is normal to z.", "cell": [[8.669, 5.005, 0.0], [-8.669, 5.005, 0.0], [-2.89, 1.668, 23.633]], "atoms": "N 0.00 0.00 0.00; Al -1.45 -0.78 -1.11; Al 1.45 -0.78 -1.11; Ti 0.00 -1.69 1.19; Ti -1.44 0.83 1.28; Ti 1.44 0.83 1.28; Sc 0.00 1.74 -1.26; Al 0.00 -3.33 -1.09; Al -2.90 1.67 -1.12; Al 2.90 1.67 -1.12; Ti 0.00 0.03 3.61; Ti 2.93 -1.68 1.31; Ti -2.93 -1.68 1.31; Ti 0.00 3.45 1.30; Al 1.46 0.87 -3.51; Al -1.46 0.87 -3.51; Sc 0.00 -1.63 -3.56; Al -4.28 -0.75 -1.10; Al 4.28 -0.75 -1.10; Sc -2.89 -3.28 -1.23; Sc 2.89 -3.28 -1.23; Ti 1.44 -2.47 3.54; Ti -1.45 -2.47 3.54; Ti -4.29 0.86 1.27; Ti 4.29 0.86 1.27; Ti -2.88 3.36 1.06; Ti 1.47 2.55 3.49; Ti -1.47 2.55 3.49; Ti -1.44 -4.15 1.29; Ti -2.88 0.02 3.62; Ti 2.88 0.02 3.62; Al -2.89 -1.62 -3.54; Al 2.89 -1.62 -3.53; Al 0.00 3.42 -3.53; Al -1.43 -4.13 -3.51; Al 1.43 -4.13 -3.51; Al -4.31 0.87 -3.52; Al 4.32 0.87 -3.52; Al 0.00 0.04 -5.91; Ti -4.30 2.53 3.52; Ti -5.79 -1.64 1.06; Ti 0.00 -1.64 5.89; Ti -4.38 -2.47 3.52; Ti -1.48 0.86 5.99; Ti 1.48 0.86 5.99; Sc 2.88 0.04 -5.88; Sc -2.88 0.04 -5.88; Al 1.44 -2.46 -5.91; Al -1.44 -2.46 -5.91; Al -1.45 2.55 -5.90; Al 1.45 2.55 -5.90; Ti -5.77 -0.01 3.49; Ti 5.77 -0.01 3.49; Ti 2.88 -1.60 5.99; Ti -2.89 -1.60 5.99; Ti 0.00 3.39 5.98; Sc -5.78 -1.62 -3.53; Sc 5.78 -1.62 -3.53; Ti -2.89 3.37 5.87; Al -7.27 -0.74 -1.11; Ti -7.23 0.86 1.29; Al 7.28 -0.74 -1.11; Ti 4.31 0.85 5.98; Ti -1.43 -4.16 5.99; Ti -4.32 0.85 5.98; Sc 0.00 -4.96 -5.88; Al 4.34 -2.46 -5.90; Al -4.34 -2.46 -5.90; Ti 0.00 0.02 8.20; Al 5.78 0.04 -5.90; Al -5.78 0.04 -5.90; Ti -5.79 -1.63 5.87; Al 1.44 -0.79 -8.25; Al -1.44 -0.80 -8.26; Sc 0.00 1.71 -8.28; Ti 1.43 -2.46 8.20; Ti -1.44 -2.46 8.20; Ti 1.45 2.55 8.20; Ti -1.46 2.55 8.20; Ti 2.89 0.04 8.41; Al 0.00 -3.29 -8.26; Ti -2.89 0.04 8.41; Al 2.89 1.71 -8.25; Al -2.89 1.71 -8.25; Al 4.34 -0.79 -8.25; Al -4.34 -0.79 -8.25; Sc 2.89 -3.30 -8.28; Sc -2.89 -3.30 -8.28; Ti -8.67 0.05 3.63; Ti -7.25 0.85 5.99; Ti -4.35 -2.46 8.20; Ti -4.33 2.55 8.20; Ti 5.78 0.02 8.20; Ti -5.78 0.02 8.20; Al 1.40 -0.82 10.59; Al -1.40 -0.82 10.59; Sc 0.00 -1.63 -10.62; Al 1.43 0.88 -10.64; Al -1.43 0.88 -10.64; Sc 0.00 1.71 10.71; Al 7.22 -0.79 -8.25; Al -7.22 -0.79 -8.25; Al 0.00 -3.25 10.59; Al 2.89 1.76 10.59; Al -2.89 1.76 10.59; Al 2.89 -1.65 -10.64; Al -2.89 -1.65 -10.64; Al 0.00 3.36 -10.64; Al -1.49 4.18 10.59; Al 4.38 -0.82 10.59; Al -4.38 -0.82 10.59; Al 1.46 -4.12 -10.64; Al -1.46 -4.12 -10.65; Al 4.35 0.88 -10.64; Al -4.35 0.88 -10.64; Sc -2.89 -3.30 10.71; Ti -8.67 0.04 8.41; Sc 5.78 -1.63 -10.62; Sc -5.78 -1.63 -10.62; Sc -5.78 1.71 10.71; Al -7.18 -0.82 10.59"}, "run_times": ["relaxations with the learned potential PET-MAD, which propose the guest's sites, 4 runs (108 to 120 atoms): 137 to 170 s each on 16 vCPUs (AMD EPYC, Intel Xeon).", "r²SCAN relaxation, 11 runs (108 to 121 atoms): 79 to 976 s each on 8 vCPUs (AMD EPYC, Intel Xeon).", "r²SCAN single point, with a search for lower electronic states, in the DFT code, 3 runs (108 to 109 atoms): 355 to 442 s each on 8 vCPUs (AMD EPYC).", "PBEsol stresses of the perfect crystal, for its lattice, in the DFT code (4 atoms): 5 s on 16 vCPUs (AMD EPYC).", "PBEsol single point, with a search for lower electronic states, in the DFT code, 2 runs (108 to 109 atoms): 115 to 137 s each on 8 vCPUs (AMD EPYC).", "RPBE stresses of the perfect crystal, for its lattice, in the DFT code (4 atoms): 5 s on 16 vCPUs (AMD EPYC).", "RPBE single point, with a search for lower electronic states, in the DFT code, 2 runs (108 to 109 atoms): 137 to 166 s each on 8 vCPUs (AMD EPYC).", "r²SCAN single point, with a search for lower electronic states, in the DFT code, 6 runs (120 to 121 atoms): 696 to 2,751 s each on 16 vCPUs (AMD EPYC, Intel Xeon).", "PBEsol single point, with a search for lower electronic states, in the DFT code, 3 runs (120 to 121 atoms): 255 to 1,409 s each on 16 vCPUs (AMD EPYC, Intel Xeon).", "RPBE single point, with a search for lower electronic states, in the DFT code, 3 runs (120 to 121 atoms): 308 to 1,939 s each on 16 vCPUs (AMD EPYC, Intel Xeon).", "r²SCAN relaxation, in which at least one calculation stopped for want of memory, 9 runs: 377 to 1,051 s each on 8 vCPUs (Intel Xeon).", "r²SCAN relaxation (120 atoms): 18 s on one H200.", "r²SCAN relaxation, 5 runs (121 atoms): 413 to 879 s each on 16 vCPUs (AMD EPYC, AMD EPYC 9R45, Intel Xeon).", "r²SCAN relaxation, 3 runs (120 to 121 atoms): 21 to 30 s each on one H100.", "r²SCAN single point, with a search for lower electronic states, in the DFT code (120 atoms): 112 s on one H200.", "r²SCAN single point, with a search for lower electronic states, in the DFT code, 3 runs (121 atoms): 123 to 153 s each on one H100.", "PBEsol single point, with a search for lower electronic states, in the DFT code, 3 runs (121 atoms): 31 to 75 s each on one H100.", "RPBE single point, with a search for lower electronic states, in the DFT code, 3 runs (121 atoms): 28 to 58 s each on one H100."]}